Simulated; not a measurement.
{"fragment": "F", "formula": "F", "covered_by": "C2H5*, 4 in the cell, or 2.9 a nm²", "face": "Al₃Ta(110)", "about": "Part of a network of reactions for the thermal atomic layer deposition of Al3Ta on itself. The slab was cut from the crystal at rev-vdW-DF2's lattice (a = 3.846, c = 8.550 Å), and is 8.1 Å thick, with its lowest 57% of atoms held and Al outermost. In rev-vdW-DF2 it had the lowest surface energy of 23 endings of 9 low-index faces that aren't polar, each in its smallest cell, at chemical potentials midway between those of the film's equilibria with its two neighbouring solids. In rev-vdW-DF2's tests of this slab with Cl, CO and an adatom, a finer k-mesh than the energies' moved an energy of adsorption by up to 0.01 eV (0.7%), a wider cell (where the site was the same) by 0.01 eV (0.6%), and more held layers by 0.04 eV (2.3%), where the percentages are of those energies' mean size.", "method": "Plane-wave PAW DFT in our DFT code. rev-vdW-DF2 made the structures and vibrations, from starts that learned potentials proposed, and r²SCAN+rVV10, optB88-vdW and RPBE are single points on those structures. optB88-vdW is close kin to rev-vdW-DF2, so their agreement shows little. RPBE has no dispersion, so it binds large fragments too weakly, to the slab and to each other. A star marks what is adsorbed. Energies are electronic, with no zero-point energy unless they say so. PET-MAD ran with D3 dispersion. The slab is Al66Ta18, with its lowest 48 atoms held, in a cell of 1.40 nm² by 25 Å, with a dipole correction. Its k-mesh is 2×2 shifted for structures and 3×3 for energies, which are extrapolated from a Gaussian smearing of 0.2 eV. Each energy had a search for lower electronic states. rev-vdW-DF2's also tested for a magnet, and the other methods have spin only where it found one. In a bond or a structure the slab's atoms are marked (s) and the layer's (l), and z is from the slab's highest atom under the layer alone. Atoms count as bonded within 1.22 times the sum of their covalent radii plus 0.1 Å, and hollows of different stacking aren't told apart. Wavenumbers are with the slab held still, so by the reduced mass the stretch of a bond to one of its atoms is too low, by up to about half where that atom is much the lighter. The layer is held still too, so the stretch of a heavy atom's bond to one of its light atoms can be several times too low. The layer's copies are spectators, and whatever the equation names is added to them. Every structure has that same count, which stay whole on the slab but are arranged anew, and its energy is taken against the layer alone, as its own search arranged it, which needn't be the lowest way. What is added can squeeze the spectators into the rest of a small cell, which can cost more than on a wide face at this coverage. Only a metal atom that is added, bare or in a complex, may bond to spectators, and not if one of its ligands is their like. Any other bond to one counts as another species, and so as another step. Whether such a layer would form, or last at a process's temperature, isn't tested here.", "the_layer_alone_in_rev-vdW-DF2": {"copies_by_their_bonds": {"C to 1 Al": 4}}, "known_errors": ["Against 9 binding energies of H, O and small molecules on Ru, Rh and Ir, derived from measurements, the mean absolute error was 0.33 eV (29% of the mean size) in rev-vdW-DF2, 0.49 (43%) in r²SCAN+rVV10, 0.33 (29%) in optB88-vdW and 0.29 (25%) in RPBE. In rev-vdW-DF2, all of them were too strong. RPBE's error is mostly that of NH₃ and two alkanes, which it binds too weakly or not at all. In rev-vdW-DF2, 7 differences between them of over 0.2 eV (0.61 on average) were 25% off, and 100% had the right sign. So rev-vdW-DF2 missed our pass mark (0.2 eV and 25%, with differences under 50% off and 85% right in sign). Trends between faces are barely tested. No measured case had a halogen, a precursor or a large ligand, or was on Mo or a compound.", "That check is of clean faces. Among spectators only two values were checked, water's binding among O on Ru and CO's barrier to burning among O on Rh (with 0.44 of a layer, against the measured 0.5), and the mean absolute error was 0.18 eV (20% of the mean size) in rev-vdW-DF2, 0.33 (37%) in r²SCAN+rVV10, 0.18 (21%) in optB88-vdW and 0.27 (30%) in RPBE. These are too few for a pass.", "A lower arrangement may exist. A fragment that is no step's reactant has seldom had such a start.", "Of 161 random states and tops on covered faces, a search twice as long from another seed found one lower by over 0.1 eV for 29 (18%), by 1.12 eV at most, and only a higher one for 25. It found one for 1 of the 2 that had none.", "In 14 random cases with no spin in the narrower cells, VASP's r²SCAN+rVV10 gave the saddles' heights over their two ends within 0.008 eV of this program's on average (1.0% of their mean size), and 0.04 eV at worst."], "search": "The learned potential PET-MAD relaxed 68 starts, and then 32 changes to the lowest. Some were set aside, as a spectator broke up (8 starts). Another learned potential relaxed the lowest again. DFT relaxed 5 of the proposed structures.", "reaction": "F(g) → F*", "its_energy_eV": {"covered": {"rev-vdW-DF2": -5.43, "r²SCAN+rVV10": -5.26, "optB88-vdW": -5.44, "RPBE": -4.95, "range": "0.49 eV, 9% of their mean size (0.18 eV without RPBE)", "signs": "agree"}, "clean": {"rev-vdW-DF2": -5.58, "r²SCAN+rVV10": -5.42, "optB88-vdW": -5.59, "RPBE": -5.12}}, "rise_from_the_clean_face_eV": {"rev-vdW-DF2": 0.15, "r²SCAN+rVV10": 0.16, "optB88-vdW": 0.15, "RPBE": 0.17, "range": "0.02 eV, 13% of their mean size (0.01 eV without RPBE)", "signs": "agree"}, "in_rev-vdW-DF2": {"bonded": "F to 2 Al", "bonded_on_the_clean_face": "F to 2 Al", "bonds_to_the_slab_Å": {"F1–Al(s)": [1.9, 1.9]}, "bader_charge_e": -0.99, "work_function_eV": {"the_layer_alone": 4.45, "with_it": 4.5}, "wavenumbers_cm-1": "137 223 356", "to_the_nearest_spectators_Å": ["F1–H(l) 3.46", "F1–H(l) 3.97", "F1–H(l) 4.09"], "structure_Å": "F1 0.00 0.00 1.04; Al(s) 1.38 0.24 -0.25; Al(s) -1.37 0.26 -0.25; H(l) 0.83 -3.10 2.34; H(l) -0.93 3.64 2.33; H(l) -2.00 -3.32 2.33"}, "run_times": ["a search for a fragment's layers with the learned potential PET-MAD (210 atoms): 9,324 s on 16 vCPUs (AMD EPYC).", "anneals by molecular dynamics, and relaxations with a learned potential, and not DFT (112 atoms): 101 s on one shared H100.", "relaxations with a learned potential, and not DFT, 2 runs (112 to 113 atoms): 1 to 2 s each on one shared H100.", "rev-vdW-DF2 relaxation of a slab in our DFT code, 9 runs (112 to 113 atoms): 161 to 340 s each on 16 vCPUs (AMD EPYC, Intel Xeon).", "rev-vdW-DF2 single point on a slab in our DFT code, with a search for lower electronic states, 4 runs (112 to 113 atoms): 22 to 776 s each on 16 vCPUs (AMD EPYC, Intel Xeon).", "a search for a fragment's poses with the learned potential PET-MAD (85 atoms): 61 s on 16 vCPUs (AMD EPYC).", "a search for a fragment's poses among spectators with the learned potential PET-MAD (113 atoms): 331 s on 16 vCPUs (Intel Xeon).", "r²SCAN+rVV10 single point on a slab in our DFT code, with a search for lower electronic states, 2 runs (112 to 113 atoms): 137 to 187 s each on 16 vCPUs (AMD EPYC, Intel Xeon).", "optB88-vdW single point on a slab in our DFT code, with a search for lower electronic states, 2 runs (112 to 113 atoms): 134 to 183 s each on 16 vCPUs (Intel Xeon).", "RPBE single point on a slab in our DFT code, with a search for lower electronic states, 2 runs (112 to 113 atoms): 36 to 47 s each on 16 vCPUs (AMD EPYC).", "rev-vdW-DF2 force constants of an adsorbate by finite differences in our DFT code (113 atoms): 97 s on 16 vCPUs (AMD EPYC)."]}